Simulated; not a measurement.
{"pair": "Mn–Br", "atomic_numbers": [25, 35], "series": ["Short-range repulsion between Mn and another atom", "Short-range repulsion between Br and another atom"], "about": "The energy of two neutral atoms as they're pushed together, over that of the separate atoms in the same method. It sets how an ion scatters and slows in plasma etching, sputtering and implantation. Each value is that of the lowest electronic state found with the nuclei at rest. A real collision can be too fast to stay in that state, and can eject electrons, and in a solid the neighbours change the last few eV.", "method": "All-electron calculations in PySCF, spin-unrestricted, with scalar relativity (spin-free X2C), Gaussian nuclei, density fitting and no spin–orbit coupling. The basis is Dyall's uncontracted all-electron triple-zeta one, to which we added even-tempered diffuse functions, and d and f functions in its gaps. It has no counterpoise correction. Of the functionals, r²SCAN is the main one, and only ωB97M-V has a term for dispersion.", "search": "At each distance r²SCAN searched the spins and the numbers of filled σ, π, δ and φ orbitals, in the like double-zeta basis, with real orbitals and the symmetry C2v. It moved one electron at a time, tried the neighbouring distances' configurations and orbitals, and tried opposite spins on the two atoms. The other methods ranked up to twelve of its configurations within 2 eV of its lowest, in that basis. Its own lowest few and each of theirs were then run in the triple-zeta basis, where each method gives its lowest. They all start from r²SCAN's orbitals, so they can miss a state that it puts higher or lacks, as where Hartree–Fock would part the two spins further, or slide into another of the same symmetry. No solution's stability was tested, so one may be a saddle point, and too high. For each free atom, up to eight within 2 eV were run in every method. A d-block atom was also run from every high-spin filling of its s and d orbitals, and of their hybrids. Under about 100 eV, Hartree–Fock then made a like search of its own for the pair, and gives the lower of its two results. MP2 and CCSD(T) weren't run on that search's states.", "correlated_methods": "CCSD(T) is unrestricted MP2 in the triple-zeta basis, plus the difference between CCSD(T) and MP2 in the double-zeta one, without its highest empty orbitals. For the pair it's the lowest over the configurations that are lowest in r²SCAN, ωB97M-V or MP2. A run with an amplitude over 0.6 has broken down, and isn't counted, for the pair or for an atom. CCSD(T) also needs the same Hartree–Fock determinant in both bases. So under 100 eV it isn't given where a jump in the difference between their MP2 correlation energies suggests otherwise, as at about 0.2% of points. MP2 and CCSD(T) correlate the outer 32 of the 60 electrons, and are given only at distances where a gap still lies between those and the rest. In MP2 tests of four heavy pairs that freeze shallow shells, that raised the repulsion by up to 4% at 20 to 110 eV, and by up to 16% at a few eV.", "formulas": "ZBL, Kr–C and Molière aren't calculations of this pair. They're the general screened Coulomb formulas that simulators of sputtering and implantation use, with the last two on Firsov's screening length, as in SDTrimSP's manual (Mutzke et al., report IPP 2019-02).", "numerical_checks": "A sample of 89 pairs was searched again, about twice as widely. Atoms with open d shells are the hardest to search, and there is one such atom in 39 of those pairs, and two in 14. Of the sample's 1845 distances, the second search was over 0.05 eV lower at 5 (at worst by 0.08 eV, for Mg–La at 2.2 Å, or 4% of its energy of 2.11 eV), and the first at 4 (at worst by 0.12 eV, for Br–Zr at 2 Å, or 7.1% of its energy of -1.67 eV). At 24 test geometries of 12 pairs, a much finer grid, exact integrals on the same density, and dropping fewer nearly dependent functions each moved r²SCAN's repulsion by at most 0.004 eV, and at most 0.7%.", "lab_check": "This sort of pair hasn't been checked against measurements, which we have only for pairs of noble gases. Pairs of noble gases missed our check against 26 curves of 14 pairs, which were fitted to the scattering of fast beams between 1954 and 1974, and mostly come from one review (Leonas, Sov. Phys. Usp. 15, 266 (1973)). At the middles of those curves, from 0.4 to 78 eV, r²SCAN's closest approach is off by a mean 5.4% (the mark was 5%, the signed mean is +3.7% and the worst 13%), CCSD(T)'s by 5.4% and the ZBL formula's by 9.7%. In its changes between pairs, of a mean 0.61 Å, r²SCAN is off by 21% (the mark was a third), with the right sign in 219 of the 222 over 0.1 Å.", "doubts": ["Some of these results are doubtful; see the notes after them."], "free_atoms_in_r²SCAN": {"Mn": {"spin": 5, "highest_filled_level_eV": -4.55}, "Br": {"spin": 1, "highest_filled_level_eV": -7.75}}, "energies_eV": [{"distance_Å": 0.25, "r²SCAN": 9145.3, "LDA": 9123.7, "PBE0": 9140.7, "ωB97M-V": 9145.7, "Hartree–Fock": 9155.5, "ZBL": 9288.5, "Kr–C": 9233.4, "Molière": 9210.2}, {"distance_Å": 0.3, "r²SCAN": 5998.8, "LDA": 5980.6, "PBE0": 5994.8, "ωB97M-V": 5999.1, "Hartree–Fock": 6007.0, "ZBL": 6034.5, "Kr–C": 6048.8, "Molière": 6238.2}, {"distance_Å": 0.35, "r²SCAN": 4098.7, "LDA": 4084.2, "PBE0": 4095.8, "ωB97M-V": 4099.6, "Hartree–Fock": 4107.0, "ZBL": 4091.3, "Kr–C": 4125.7, "Molière": 4422.4}, {"distance_Å": 0.4, "r²SCAN": 2781.0, "LDA": 2769.6, "PBE0": 2778.8, "ωB97M-V": 2781.7, "Hartree–Fock": 2785.8, "MP2": 2782.0, "CCSD(T)": 2782.5, "ZBL": 2867.9, "Kr–C": 2901.9, "Molière": 3237.9}, {"distance_Å": 0.45, "r²SCAN": 1950.9, "LDA": 1941.8, "PBE0": 1949.5, "ωB97M-V": 1952.0, "Hartree–Fock": 1955.2, "MP2": 1951.3, "CCSD(T)": 1952.0, "ZBL": 2064.9, "Kr–C": 2092.0, "Molière": 2426.6}, {"distance_Å": 0.5, "r²SCAN": 1416.6, "LDA": 1409.0, "PBE0": 1415.9, "ωB97M-V": 1418.1, "Hartree–Fock": 1421.5, "MP2": 1417.2, "CCSD(T)": 1418.0, "ZBL": 1519.8, "Kr–C": 1539.2, "Molière": 1850.2}, {"distance_Å": 0.6, "r²SCAN": 806.9, "LDA": 800.4, "PBE0": 807.0, "ωB97M-V": 808.5, "Hartree–Fock": 814.9, "MP2": 806.9, "CCSD(T)": 808.8, "ZBL": 867.0, "Kr–C": 875.4, "Molière": 1115.7}, {"distance_Å": 0.7, "r²SCAN": 483.0, "LDA": 477.4, "PBE0": 483.2, "ωB97M-V": 484.5, "Hartree–Fock": 491.2, "MP2": 482.2, "CCSD(T)": 484.7, "ZBL": 521.1, "Kr–C": 524.1, "Molière": 695.5}, {"distance_Å": 0.8, "r²SCAN": 293.4, "LDA": 288.5, "PBE0": 293.6, "ωB97M-V": 294.3, "Hartree–Fock": 301.5, "MP2": 292.3, "CCSD(T)": 294.5, "ZBL": 325.5, "Kr–C": 326.3, "Molière": 443.5}, {"distance_Å": 0.9, "r²SCAN": 179.3, "LDA": 175.0, "PBE0": 179.9, "ωB97M-V": 180.6, "Hartree–Fock": 187.5, "MP2": 178.4, "CCSD(T)": 180.8, "ZBL": 209.6, "Kr–C": 209.2, "Molière": 287.5}, {"distance_Å": 1.0, "r²SCAN": 111.0, "LDA": 107.0, "PBE0": 111.8, "ωB97M-V": 112.5, "Hartree–Fock": 119.7, "MP2": 109.1, "CCSD(T)": 112.4, "ZBL": 138.2, "Kr–C": 137.2, "Molière": 188.8}, {"distance_Å": 1.1, "r²SCAN": 70.56, "LDA": 67.53, "PBE0": 71.26, "ωB97M-V": 71.94, "Hartree–Fock": 77.97, "MP2": 69.86, "CCSD(T)": 71.99, "ZBL": 93.11, "Kr–C": 91.57, "Molière": 125.2}, {"distance_Å": 1.2, "r²SCAN": 45.06, "LDA": 42.23, "PBE0": 45.39, "ωB97M-V": 45.96, "Hartree–Fock": 51.0, "MP2": 44.95, "CCSD(T)": 46.06, "ZBL": 63.87, "Kr–C": 61.94, "Molière": 83.77}, {"distance_Å": 1.3, "r²SCAN": 28.15, "LDA": 25.62, "PBE0": 28.51, "ωB97M-V": 29.0, "Hartree–Fock": 33.83, "MP2": 28.14, "CCSD(T)": 29.18, "ZBL": 44.55, "Kr–C": 42.35, "Molière": 56.42}, {"distance_Å": 1.4, "r²SCAN": 17.16, "LDA": 14.9, "PBE0": 17.55, "ωB97M-V": 17.97, "Hartree–Fock": 22.55, "MP2": 17.21, "CCSD(T)": 18.19, "ZBL": 31.54, "Kr–C": 29.2, "Molière": 38.23}, {"distance_Å": 1.5, "r²SCAN": 9.914, "LDA": 7.901, "PBE0": 10.31, "ωB97M-V": 10.66, "Hartree–Fock": 14.95, "MP2": 9.998, "CCSD(T)": 10.9, "ZBL": 22.65, "Kr–C": 20.27, "Molière": 26.04}, {"distance_Å": 1.6, "r²SCAN": 5.114, "LDA": 3.329, "PBE0": 5.504, "ωB97M-V": 5.789, "Hartree–Fock": 9.386, "MP2": 6.094, "CCSD(T)": 6.165, "ZBL": 16.47, "Kr–C": 14.15, "Molière": 17.81}, {"distance_Å": 1.8, "r²SCAN": -0.076, "LDA": -1.469, "PBE0": 0.282, "ωB97M-V": 0.452, "Hartree–Fock": 2.325, "MP2": 0.668, "CCSD(T)": 0.841, "ZBL": 9.013, "Kr–C": 6.994, "Molière": 8.431}, {"distance_Å": 2.0, "r²SCAN": -2.519, "LDA": -3.21, "PBE0": -2.116, "ωB97M-V": -1.767, "Hartree–Fock": -0.968, "MP2": -2.049, "CCSD(T)": -1.715, "ZBL": 5.129, "Kr–C": 3.505, "Molière": 4.041}], "closest_approach": {"about": "The turning point of a head-on collision with that energy in the centre-of-mass frame, by interpolating each method's energies.", "values": [{"energy_eV": 1, "distance_Å": {"r²SCAN": 1.744, "LDA": 1.674, "PBE0": 1.761, "ωB97M-V": 1.769, "Hartree–Fock": 1.858, "MP2": 1.783, "CCSD(T)": 1.791, "ZBL": 2.646, "Kr–C": 2.371, "Molière": 2.387}, "formulas'_errors_in_%_of_r²SCAN's_distance": {"ZBL": 51.7, "Kr–C": 36.0, "Molière": 36.9}, "of_the_methods_but_Hartree–Fock": {"spread_in_%_of_r²SCAN's_distance": 6.7, "against_ZBL": "all stop the atoms closer together"}}, {"energy_eV": 3, "distance_Å": {"r²SCAN": 1.663, "LDA": 1.609, "PBE0": 1.676, "ωB97M-V": 1.683, "Hartree–Fock": 1.774, "MP2": 1.698, "CCSD(T)": 1.7, "ZBL": 2.202, "Kr–C": 2.046, "Molière": 2.082}, "formulas'_errors_in_%_of_r²SCAN's_distance": {"ZBL": 32.4, "Kr–C": 23.0, "Molière": 25.2}, "of_the_methods_but_Hartree–Fock": {"spread_in_%_of_r²SCAN's_distance": 5.5, "against_ZBL": "all stop the atoms closer together"}}, {"energy_eV": 10, "distance_Å": {"r²SCAN": 1.499, "LDA": 1.465, "PBE0": 1.505, "ωB97M-V": 1.511, "Hartree–Fock": 1.588, "MP2": 1.5, "CCSD(T)": 1.516, "ZBL": 1.764, "Kr–C": 1.698, "Molière": 1.754}, "formulas'_errors_in_%_of_r²SCAN's_distance": {"ZBL": 17.7, "Kr–C": 13.3, "Molière": 17.1}, "of_the_methods_but_Hartree–Fock": {"spread_in_%_of_r²SCAN's_distance": 3.4, "against_ZBL": "all stop the atoms closer together"}}, {"energy_eV": 30, "distance_Å": {"r²SCAN": 1.287, "LDA": 1.269, "PBE0": 1.289, "ωB97M-V": 1.293, "Hartree–Fock": 1.33, "MP2": 1.287, "CCSD(T)": 1.294, "ZBL": 1.415, "Kr–C": 1.393, "Molière": 1.463}, "formulas'_errors_in_%_of_r²SCAN's_distance": {"ZBL": 10.0, "Kr–C": 8.2, "Molière": 13.7}, "of_the_methods_but_Hartree–Fock": {"spread_in_%_of_r²SCAN's_distance": 1.9, "against_ZBL": "all stop the atoms closer together"}}, {"energy_eV": 100, "distance_Å": {"r²SCAN": 1.023, "LDA": 1.014, "PBE0": 1.024, "ωB97M-V": 1.026, "Hartree–Fock": 1.042, "MP2": 1.019, "CCSD(T)": 1.026, "ZBL": 1.082, "Kr–C": 1.078, "Molière": 1.156}, "formulas'_errors_in_%_of_r²SCAN's_distance": {"ZBL": 5.8, "Kr–C": 5.4, "Molière": 13.0}, "of_the_methods_but_Hartree–Fock": {"spread_in_%_of_r²SCAN's_distance": 1.1, "against_ZBL": "all stop the atoms closer together"}}, {"energy_eV": 300, "distance_Å": {"r²SCAN": 0.795, "LDA": 0.792, "PBE0": 0.796, "ωB97M-V": 0.796, "Hartree–Fock": 0.801, "MP2": 0.795, "CCSD(T)": 0.796, "ZBL": 0.818, "Kr–C": 0.818, "Molière": 0.89}, "formulas'_errors_in_%_of_r²SCAN's_distance": {"ZBL": 2.8, "Kr–C": 2.9, "Molière": 11.9}, "of_the_methods_but_Hartree–Fock": {"spread_in_%_of_r²SCAN's_distance": 0.5, "against_ZBL": "all stop the atoms closer together"}}, {"energy_eV": 1000, "distance_Å": {"r²SCAN": 0.56, "LDA": 0.559, "PBE0": 0.56, "ωB97M-V": 0.561, "Hartree–Fock": 0.562, "MP2": 0.56, "CCSD(T)": 0.561, "ZBL": 0.574, "Kr–C": 0.575, "Molière": 0.623}, "formulas'_errors_in_%_of_r²SCAN's_distance": {"ZBL": 2.3, "Kr–C": 2.7, "Molière": 11.1}, "of_the_methods_but_Hartree–Fock": {"spread_in_%_of_r²SCAN's_distance": 0.3, "against_ZBL": "all stop the atoms closer together"}}, {"energy_eV": 3000, "distance_Å": {"r²SCAN": 0.3899, "LDA": 0.3894, "PBE0": 0.3898, "ωB97M-V": 0.39, "Hartree–Fock": 0.3902, "ZBL": 0.3934, "Kr–C": 0.3951, "Molière": 0.4129}, "formulas'_errors_in_%_of_r²SCAN's_distance": {"ZBL": 0.9, "Kr–C": 1.3, "Molière": 5.9}, "of_the_methods_but_Hartree–Fock": {"spread_in_%_of_r²SCAN's_distance": 0.1, "against_ZBL": "all stop the atoms closer together"}}]}, "momentum_transfer_cross_section": {"about": "The classical scattering integral of 1 − cos θ over the impact area, at that energy in the centre-of-mass frame, by our own quadrature. A calculated curve counts only where it's positive, so the pair's attraction is left out. The nuclear stopping is the energy that the moving atom loses to one at rest, integrated over the impact area, and so is that area times half its loss in a head-on collision. It's for the elements' mean masses, and leaves out electronic stopping.", "values": [{"energy_eV": 100, "area_Å²": {"r²SCAN": 3.85, "LDA": 3.78, "PBE0": 3.86, "ωB97M-V": 3.87, "Hartree–Fock": 4.01, "MP2": 3.82, "CCSD(T)": 3.87, "ZBL": 4.33, "Kr–C": 4.29, "Molière": 4.86}, "formulas'_errors_in_%_of_r²SCAN's_area": {"ZBL": 12.6, "Kr–C": 11.4, "Molière": 26.3}, "nuclear_stopping": {"Mn on Br": {"energy_in_the_laboratory_eV": 169, "eV_Å²": {"r²SCAN": 313.0, "ZBL": 353.0}}, "Br on Mn": {"energy_in_the_laboratory_eV": 245, "eV_Å²": {"r²SCAN": 456.0, "ZBL": 513.0}}}}, {"energy_eV": 300, "area_Å²": {"r²SCAN": 2.38, "LDA": 2.36, "PBE0": 2.38, "ωB97M-V": 2.39, "Hartree–Fock": 2.43, "MP2": 2.37, "CCSD(T)": 2.39, "ZBL": 2.55, "Kr–C": 2.55, "Molière": 2.99}, "formulas'_errors_in_%_of_r²SCAN's_area": {"ZBL": 7.2, "Kr–C": 7.3, "Molière": 25.7}, "nuclear_stopping": {"Mn on Br": {"energy_in_the_laboratory_eV": 506, "eV_Å²": {"r²SCAN": 582.0, "ZBL": 624.0}}, "Br on Mn": {"energy_in_the_laboratory_eV": 736, "eV_Å²": {"r²SCAN": 846.0, "ZBL": 907.0}}}}, {"energy_eV": 1000, "area_Å²": {"r²SCAN": 1.26, "LDA": 1.25, "PBE0": 1.26, "ωB97M-V": 1.26, "Hartree–Fock": 1.27, "MP2": 1.26, "CCSD(T)": 1.26, "ZBL": 1.31, "Kr–C": 1.32, "Molière": 1.56}, "formulas'_errors_in_%_of_r²SCAN's_area": {"ZBL": 4.1, "Kr–C": 4.7, "Molière": 24.0}, "nuclear_stopping": {"Mn on Br": {"energy_in_the_laboratory_eV": 1688, "eV_Å²": {"r²SCAN": 1020.0, "ZBL": 1070.0}}, "Br on Mn": {"energy_in_the_laboratory_eV": 2454, "eV_Å²": {"r²SCAN": 1490.0, "ZBL": 1550.0}}}}, {"energy_eV": 3000, "area_Å²": {"r²SCAN": 0.623, "LDA": 0.622, "PBE0": 0.623, "ωB97M-V": 0.624, "Hartree–Fock": 0.624, "ZBL": 0.646, "Kr–C": 0.651, "Molière": 0.741}, "formulas'_errors_in_%_of_r²SCAN's_area": {"ZBL": 3.6, "Kr–C": 4.5, "Molière": 18.8}, "nuclear_stopping": {"Mn on Br": {"energy_in_the_laboratory_eV": 5063, "eV_Å²": {"r²SCAN": 1520.0, "ZBL": 1580.0}}, "Br on Mn": {"energy_in_the_laboratory_eV": 7363, "eV_Å²": {"r²SCAN": 2220.0, "ZBL": 2300.0}}}}]}, "electronic_states": {"about": "In r²SCAN. The screening is the energy as a share of the bare nuclei's repulsion. The spin is the excess of electrons with one spin over those with the other, or 2S. Where S² is well over S(S + 1), the determinant mixes several spin states, and its spin needn't be the true ground state's. Other methods' spins are given where their lowest configuration's differs. A dipole is positive if the second atom's end is. The next configuration's energy is over the lowest's, and is given only where one that was run lies within 1 eV. It has to differ in its numbers of σ, π, δ or φ electrons, or of doubly filled orbitals.", "values": [{"distance_Å": 0.25, "screening": 0.181, "electrons": "25 σ, 24 π, 11 δ", "spin": 2, "S²": 2.01, "highest_filled_level_eV": -4.09, "dipole_D": 0.49, "spin_in_other_methods": {"LDA": 0}, "next_configuration_eV": 0.22, "starts_tried": 21}, {"distance_Å": 0.3, "screening": 0.143, "electrons": "26 σ, 24 π, 10 δ", "spin": 2, "S²": 2.01, "highest_filled_level_eV": -4.6, "dipole_D": 1.35, "next_configuration_eV": 0.02, "starts_tried": 23}, {"distance_Å": 0.35, "screening": 0.114, "electrons": "27 σ, 24 π, 9 δ", "spin": 2, "S²": 2.0, "highest_filled_level_eV": -2.6, "dipole_D": 0.95, "spin_in_other_methods": {"ωB97M-V": 0}, "next_configuration_eV": 0.55, "starts_tried": 21}, {"distance_Å": 0.4, "screening": 0.0883, "electrons": "27 σ, 25 π, 8 δ", "spin": 2, "S²": 2.01, "highest_filled_level_eV": -2.84, "dipole_D": 2.97, "spin_in_other_methods": {"LDA": 0, "ωB97M-V": 0, "MP2": 0, "CCSD(T)": 0}, "next_configuration_eV": 0.14, "starts_tried": 18}, {"distance_Å": 0.45, "screening": 0.0697, "electrons": "27 σ, 25 π, 8 δ", "spin": 2, "S²": 2.01, "highest_filled_level_eV": -3.04, "dipole_D": 2.81, "next_configuration_eV": 0.32, "starts_tried": 17}, {"distance_Å": 0.5, "screening": 0.0562, "electrons": "26 σ, 26 π, 8 δ", "spin": 2, "S²": 2.04, "highest_filled_level_eV": -3.03, "dipole_D": 3.99, "next_configuration_eV": 0.33, "starts_tried": 18}, {"distance_Å": 0.6, "screening": 0.0384, "electrons": "26 σ, 26 π, 8 δ", "spin": 2, "S²": 2.02, "highest_filled_level_eV": -4.37, "dipole_D": 2.73, "starts_tried": 13}, {"distance_Å": 0.7, "screening": 0.0268, "electrons": "25 σ, 27 π, 8 δ", "spin": 2, "S²": 2.01, "highest_filled_level_eV": -4.48, "dipole_D": 1.82, "spin_in_other_methods": {"LDA": 0, "MP2": 0}, "next_configuration_eV": 0.5, "starts_tried": 12}, {"distance_Å": 0.8, "screening": 0.0186, "electrons": "24 σ, 28 π, 8 δ", "spin": 0, "S²": 0.0, "highest_filled_level_eV": -4.81, "dipole_D": -0.14, "next_configuration_eV": 0.22, "starts_tried": 11}, {"distance_Å": 0.9, "screening": 0.0128, "electrons": "26 σ, 26 π, 8 δ", "spin": 2, "S²": 2.03, "highest_filled_level_eV": -4.56, "dipole_D": 0.37, "next_configuration_eV": 0.09, "starts_tried": 20}, {"distance_Å": 1.0, "screening": 0.00881, "electrons": "26 σ, 26 π, 8 δ", "spin": 2, "S²": 2.1, "highest_filled_level_eV": -4.64, "dipole_D": 0.14, "spin_in_other_methods": {"MP2": 0}, "next_configuration_eV": 0.93, "starts_tried": 24}, {"distance_Å": 1.1, "screening": 0.00616, "electrons": "27 σ, 26 π, 7 δ", "spin": 4, "S²": 6.01, "highest_filled_level_eV": -4.92, "dipole_D": 0.15, "spin_in_other_methods": {"MP2": 0}, "next_configuration_eV": 0.79, "starts_tried": 19}, {"distance_Å": 1.2, "screening": 0.00429, "electrons": "28 σ, 26 π, 6 δ", "spin": 4, "S²": 6.02, "highest_filled_level_eV": -5.02, "dipole_D": -0.78, "next_configuration_eV": 0.19, "starts_tried": 22}, {"distance_Å": 1.3, "screening": 0.0029, "electrons": "28 σ, 26 π, 6 δ", "spin": 4, "S²": 6.02, "highest_filled_level_eV": -4.93, "dipole_D": -1.24, "next_configuration_eV": 0.7, "starts_tried": 17}, {"distance_Å": 1.4, "screening": 0.00191, "electrons": "28 σ, 26 π, 6 δ", "spin": 4, "S²": 6.02, "highest_filled_level_eV": -4.71, "dipole_D": -1.51, "starts_tried": 17}, {"distance_Å": 1.5, "screening": 0.00118, "electrons": "28 σ, 26 π, 6 δ", "spin": 4, "S²": 6.02, "highest_filled_level_eV": -4.5, "dipole_D": -1.71, "starts_tried": 17}, {"distance_Å": 1.6, "screening": 0.000649, "electrons": "28 σ, 26 π, 6 δ", "spin": 4, "S²": 6.03, "highest_filled_level_eV": -4.35, "dipole_D": -1.9, "spin_in_other_methods": {"Hartree–Fock": 6}, "starts_tried": 16}, {"distance_Å": 1.8, "screening": -1.08e-05, "electrons": "28 σ, 26 π, 6 δ", "spin": 4, "S²": 6.12, "highest_filled_level_eV": -4.24, "dipole_D": -2.13, "spin_in_other_methods": {"Hartree–Fock": 6, "MP2": 6}, "next_configuration_eV": 0.2, "starts_tried": 17}, {"distance_Å": 2.0, "screening": -0.0004, "electrons": "28 σ, 26 π, 6 δ", "spin": 6, "S²": 12.01, "highest_filled_level_eV": -4.42, "dipole_D": -0.5, "spin_in_other_methods": {"LDA": 4, "ωB97M-V": 4}, "next_configuration_eV": 0.36, "starts_tried": 16}]}, "convergence_with_the_basis": [{"distance_Å": 0.4, "r²SCAN_eV": {"double_zeta": 2811.8, "triple_zeta": 2781.0, "quadruple_zeta": 2778.8}, "triple_over_quadruple_in_%": 0.1}, {"distance_Å": 0.8, "r²SCAN_eV": {"double_zeta": 297.0, "triple_zeta": 293.4, "quadruple_zeta": 292.8}, "triple_over_quadruple_in_%": 0.2}, {"distance_Å": 1.3, "r²SCAN_eV": {"double_zeta": 28.41, "triple_zeta": 28.15, "quadruple_zeta": 28.08}, "triple_over_quadruple_in_%": 0.2}, {"distance_Å": 1.6, "r²SCAN_eV": {"double_zeta": 5.165, "triple_zeta": 5.114, "quadruple_zeta": 5.084}, "triple_over_quadruple_in_%": 0.6}], "against_VASP": {"about": "How close VASP's PAW files can come. These are other runs than those above: r²SCAN without spin and with Fermi smearing of 0.3 eV, for the pair and its atoms, so that both codes treat spin and occupations alike. The values are free energies. VASP had its PBE-made files, a cubic box of 11 Å and the stated cutoff. Its error is against PySCF with all electrons, and includes those of its frozen cores, its overlapping spheres, its cutoff and its box, and that of PySCF's basis. The box's reached 3.5% in tests with Cs, at 3 eV. VASP's error is given as a percentage only where the all-electron repulsion is over 3 eV. A null is a run that didn't converge or finish, as VASP's may not where its spheres overlap far.", "values": [{"distance_Å": 0.9, "all_electrons_eV": 174.7, "VASP_eV": {"Mn and Br at 400 eV": 87.25, "Mn_pv and Br at 400 eV": 115.1, "Mn_sv_GW and Br_GW at 900 eV": 124.9}, "error_in_%": {"Mn and Br at 400 eV": -50.1, "Mn_pv and Br at 400 eV": -34.1, "Mn_sv_GW and Br_GW at 900 eV": -28.5}}, {"distance_Å": 1.0, "all_electrons_eV": 106.6, "VASP_eV": {"Mn and Br at 400 eV": 61.24, "Mn_pv and Br at 400 eV": 74.7, "Mn_sv_GW and Br_GW at 900 eV": 78.75}, "error_in_%": {"Mn and Br at 400 eV": -42.6, "Mn_pv and Br at 400 eV": -29.9, "Mn_sv_GW and Br_GW at 900 eV": -26.1}}, {"distance_Å": 1.1, "all_electrons_eV": 66.47, "VASP_eV": {"Mn and Br at 400 eV": 44.46, "Mn_pv and Br at 400 eV": 50.89, "Mn_sv_GW and Br_GW at 900 eV": 51.54}, "error_in_%": {"Mn and Br at 400 eV": -33.1, "Mn_pv and Br at 400 eV": -23.4, "Mn_sv_GW and Br_GW at 900 eV": -22.5}}, {"distance_Å": 1.2, "all_electrons_eV": 40.87, "VASP_eV": {"Mn and Br at 400 eV": 31.71, "Mn_pv and Br at 400 eV": 34.48, "Mn_sv_GW and Br_GW at 900 eV": 33.8}, "error_in_%": {"Mn and Br at 400 eV": -22.4, "Mn_pv and Br at 400 eV": -15.6, "Mn_sv_GW and Br_GW at 900 eV": -17.3}}, {"distance_Å": 1.3, "all_electrons_eV": 24.61, "VASP_eV": {"Mn and Br at 400 eV": 21.33, "Mn_pv and Br at 400 eV": 22.43, "Mn_sv_GW and Br_GW at 900 eV": 21.75}, "error_in_%": {"Mn and Br at 400 eV": -13.3, "Mn_pv and Br at 400 eV": -8.9, "Mn_sv_GW and Br_GW at 900 eV": -11.6}}, {"distance_Å": 1.4, "all_electrons_eV": 14.1, "VASP_eV": {"Mn and Br at 400 eV": 13.22, "Mn_pv and Br at 400 eV": 13.63, "Mn_sv_GW and Br_GW at 900 eV": 13.19}, "error_in_%": {"Mn and Br at 400 eV": -6.2, "Mn_pv and Br at 400 eV": -3.4, "Mn_sv_GW and Br_GW at 900 eV": -6.4}}, {"distance_Å": 1.5, "all_electrons_eV": 7.239, "VASP_eV": {"Mn and Br at 400 eV": 7.18, "Mn_pv and Br at 400 eV": 7.298, "Mn_sv_GW and Br_GW at 900 eV": 7.047}, "error_in_%": {"Mn and Br at 400 eV": -0.8, "Mn_pv and Br at 400 eV": 0.8, "Mn_sv_GW and Br_GW at 900 eV": -2.7}}, {"distance_Å": 1.6, "all_electrons_eV": 2.768, "VASP_eV": {"Mn and Br at 400 eV": 2.903, "Mn_pv and Br at 400 eV": 2.898, "Mn_sv_GW and Br_GW at 900 eV": 2.748}}, {"distance_Å": 1.8, "all_electrons_eV": -1.902, "VASP_eV": {"Mn and Br at 400 eV": -1.828, "Mn_pv and Br at 400 eV": -1.862, "Mn_sv_GW and Br_GW at 900 eV": -1.917}}, {"distance_Å": 2.0, "all_electrons_eV": -3.578, "VASP_eV": {"Mn and Br at 400 eV": -3.562, "Mn_pv and Br at 400 eV": -3.565, "Mn_sv_GW and Br_GW at 900 eV": -3.588}}, {"distance_Å": 2.2, "all_electrons_eV": -3.93, "VASP_eV": {"Mn and Br at 400 eV": -3.923, "Mn_pv and Br at 400 eV": -3.92, "Mn_sv_GW and Br_GW at 900 eV": -3.934}}]}, "notes_on_the_results": {"doubts": ["At 1, 1.6, 1.8 Å a coupled-cluster amplitude is over 0.25, so one determinant describes the pair poorly, and MP2 and CCSD(T) are less sure there."]}, "run_times": ["a free atom's levels in PySCF, in r²SCAN and then Hartree–Fock, to choose its frozen core, 2 runs (1 atoms): 5 to 7 s each on 16 vCPUs (AMD EPYC).", "all-electron runs of a free atom in PySCF: a search of its configurations in r²SCAN, and then LDA, PBE0, ωB97M-V, Hartree–Fock, MP2 and CCSD(T), 2 runs (1 atoms): 13 to 37 s each on 16 vCPUs (AMD EPYC).", "all-electron runs of the pair at each distance in PySCF: a search of its configurations in r²SCAN, and then LDA, PBE0, ωB97M-V, Hartree–Fock, MP2 and CCSD(T) (2 atoms): 4,556 s on 32 vCPUs (Intel Xeon).", "a search of the pair's configurations, in all-electron Hartree–Fock in PySCF (2 atoms): 1,145 s on 16 vCPUs (AMD EPYC).", "all-electron runs of a free atom in PySCF, from each high-spin filling of its s and d orbitals: r²SCAN, LDA, PBE0, ωB97M-V, Hartree–Fock, MP2 and CCSD(T) (1 atoms): 79 s on 16 vCPUs (Intel Xeon).", "all-electron r²SCAN single points without spin in PySCF, of the pair and its atoms (2 atoms): 161 s on 16 vCPUs (AMD EPYC)."]}